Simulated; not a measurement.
{"material": "amorphous Ta₂O₅", "defect": "Ge in place of Ta", "method": "These results are calculated by density functional theory, in the hybrid HSE06 unless a key names another functional. The film is modelled by 6 periodic cells, with no surface, which were chosen from 8 for a low energy and a wide gap. First the learned potential PET-MAD-S 1.6 quenched them from the melt at about 70 K/ps, with springs to keep hot anions from pairing. r²SCAN then aged each by keeping whichever of over 100 local disturbances lowered it, and r²SCAN+rVV10 relaxed it to zero stress. Plain r²SCAN then relaxed its atoms once more. Each site is a random Ta atom of a cell. The film only relaxes about the defect, and isn't melted or annealed with it, so an impurity that was there during growth may be bonded otherwise. Our plane-wave PAW DFT code relaxed each charge at fixed volume and spin, first in r²SCAN (500 eV) from distorted starts and from the neighbouring charges' structures, and then in HSE06 (450 eV) from the best of those, at Γ. Spin–orbit coupling and zero-point motion are left out. Charged cells have Kumagai and Oba's correction, and vertical levels that of Gake et al., both in our own code, with the film's dielectric constants from perturbation theory in r²SCAN, at Γ in one to three of its cells.", "known_error": "In our tests, mostly on vacancies, H and main-group guests in oxides and nitrides, a site's thermodynamic level in HSE06 moved by 0.05 eV in VASP at the same structures (root mean square), by 0.2 in a cell four times as large, and by 0.2 with 60% more starts, which moved a mean of six sites by 0.1. Most hardly moved, and a few by 1 eV or more. Those starts moved HSE06's vertical levels by 0.4 eV, and formation energies in both HSE06 and r²SCAN by 0.2, apart from two sites in Si₃N₄. Where we compared them, HSE06's gaps of such cells lay from about 1.5 eV under measured ones (SiO₂ and AlN) to about 1 over (Nb₂O₅), so whether a level near an edge is in a real film's gap isn't settled.", "check_against_measurements": "In HSE06, eleven vertical levels in amorphous oxides were 0.9 eV from measured absorption, photoemission and detrapping energies (root mean square), which misses our bar of 0.6, though an absorption also has the attraction that these leave out. The error in a change was 1.2 eV, against 2.1 for predicting none. HSE06's thermodynamic levels in two silicate glasses failed against redox potentials in melts: under 80% of pairs were in order, and changes were worse than predicting none. A melt compensates each charge and these cells don't, and the errors follow the defect's charge, by about 1 eV for each unit.", "definitions": "A level is the Fermi level at which two relaxed charges are equal in energy, whatever barrier lies between them. A vertical level keeps the atoms of its first charge, and has no attraction between electron and hole. Each method's edges are its own highest filled and lowest empty levels of the same cell with nothing added. They can be tail states, and they and the film's own traps can lie on the miscoordinated atoms that a fast quench leaves. U is the level at which a charge gains an electron less that at which it loses one. It is given only at sites where every carrier is on or beside the defect, and the spin on the Ge changes in both steps with no bond between anions made or broken, so its mean needn't be the difference of the mean levels. A carrier counts as spread if under about half of it lies in a sphere of 15 atoms' volume. So small a cell can't hold a shallow, hydrogen-like state. A state with no unpaired electron is spin-restricted. Each method has its own state of each charge, which is the lowest that it found, except that one with a spread carrier has to be 0.7 eV lower to count, and one with a carrier trapped elsewhere 0.5 eV. Charges that weren't tried can be lower, as the film itself can trap further carriers. A bond is any contact within 0.45 Å of the covalent radii's sum that no third atom bridges at over 80°. Formation energies have the Fermi level at the method's own valence edge, and exchange atoms with Ge and bcc Ta. They leave out what the glass itself gained, where undoing the defect shows a gain. If the Ge held all the change, its formal valence would be the charge plus 5. An atom's spin or share is that in its Voronoi cell.", "charges_tried": ["0", "−1", "−2", "−3"], "site": "2 of 6", "place_angstrom": [3.84, 0.93, 6.44], "bonds_of_the_Ta_that_was_there_in_r2scan": "O at 1.87, O at 1.91, O at 1.99, O at 2.05, O at 2.09, O at 2.13, O at 2.46 Å", "the_host_cells_atoms_by_number_of_bonds_in_r2scan": {"O": {"2": 39, "3": 36}, "Ta": {"5": 3, "6": 19, "7": 7, "8": 1}}, "structure_before_relaxing_made_from_the_r2scan_host": {"lattice_angstrom": [[10.972, 0.326, 0.178], [0.326, 10.692, 0.306], [0.178, 0.302, 11.403]], "positions_angstrom": {"O1": [9.12, 1.11, 5.41], "O2": [6.64, 9.66, 9.04], "O3": [6.94, 6.23, 7.43], "O4": [2.41, 11.3, 6.2], "O5": [-0.69, 6.85, 5.86], "O6": [0.71, 10.57, 8.87], "O7": [4.7, 2.61, 10.35], "O8": [5.0, 7.22, 8.99], "O9": [5.05, 10.96, 4.93], "O10": [4.13, 5.21, 5.41], "O11": [1.78, 2.2, 9.85], "O12": [7.24, 2.14, 0.61], "O13": [6.12, 8.64, 3.87], "O14": [2.3, 6.56, 7.61], "O15": [3.1, 6.68, 10.69], "O16": [1.21, -0.17, 0.06], "O17": [9.2, 5.9, 4.28], "O18": [11.85, 8.94, 10.78], "O19": [10.72, 2.73, 11.84], "O20": [6.11, 3.66, 3.48], "O21": [3.36, 7.73, 4.37], "O22": [10.75, 1.38, 3.61], "O23": [0.74, 7.41, 3.54], "O24": [1.09, 4.45, 0.43], "O25": [10.9, 8.22, 8.24], "O26": [6.83, 5.93, 4.72], "O27": [7.34, 10.65, 6.46], "O28": [9.76, 2.86, 9.66], "O29": [2.49, 4.42, 9.53], "O30": [5.36, 8.13, 11.57], "O31": [5.08, 6.54, 2.51], "O32": [4.83, 9.87, 7.11], "O33": [9.37, 0.71, 1.64], "O34": [8.5, 4.32, 6.14], "O35": [7.92, 8.31, 6.05], "O36": [9.06, 9.84, 4.25], "O37": [0.17, 4.16, 8.31], "O38": [1.68, 2.04, 1.8], "O39": [10.62, 2.53, 6.91], "O40": [9.73, 5.13, 11.0], "O41": [7.64, 4.14, 8.94], "O42": [5.32, 7.67, 6.09], "O43": [-1.21, 10.54, 10.7], "O44": [2.3, 7.06, 1.43], "O45": [9.37, 5.84, 7.84], "O46": [1.03, 5.11, 5.94], "O47": [9.27, 8.24, 10.52], "O48": [0.05, 4.51, 2.79], "O49": [8.17, 2.11, 7.61], "O50": [3.13, 0.96, 8.37], "O51": [4.05, 9.06, 2.14], "O52": [7.53, 6.54, 10.31], "O53": [1.52, 9.93, 2.88], "O54": [2.13, 5.14, 3.78], "O55": [3.35, 3.11, 3.4], "O56": [2.87, 3.1, 7.06], "O57": [10.34, 6.9, 1.13], "O58": [4.72, 1.64, 1.7], "O59": [1.23, 2.74, 4.7], "O60": [5.44, 5.37, 10.97], "O61": [3.26, 9.29, 9.56], "O62": [6.61, 10.23, 1.36], "O63": [3.38, 4.55, 1.39], "O64": [5.05, 10.72, 10.9], "O65": [4.38, 2.5, 5.35], "O66": [4.72, 4.62, 8.47], "O67": [7.19, 1.25, 9.94], "O68": [7.52, 7.62, 1.45], "O69": [7.94, 5.13, 1.75], "O70": [11.21, 10.17, 6.13], "O71": [0.66, 6.06, 9.71], "O72": [6.82, 1.14, 3.43], "O73": [8.72, 3.01, 3.49], "O74": [9.09, 10.19, 8.16], "O75": [5.35, 1.66, 7.69], "Ta76": [2.46, 8.34, 2.86], "Ta77": [4.45, 6.31, 12.17], "Ta78": [7.82, 4.61, 3.48], "Ta79": [5.12, 9.08, 9.89], "Ta80": [0.24, 5.82, 4.24], "Ta81": [0.33, 6.09, 7.58], "Ta82": [2.77, 3.79, 5.21], "Ta83": [5.98, 8.61, 1.94], "Ta84": [0.95, 6.64, -0.04], "Ta85": [8.39, 6.34, 6.15], "Ta86": [1.78, 3.88, 2.24], "Ta87": [0.42, 0.71, 1.55], "Ta88": [5.6, 1.16, 0.05], "Ta89": [11.29, 4.23, 10.46], "Ta90": [8.83, 1.56, -0.27], "Ta91": [9.37, 9.85, 6.15], "Ta92": [8.78, 6.74, 11.74], "Ta93": [8.68, 1.03, 3.46], "Ta94": [0.26, 1.14, 5.36], "Ta95": [10.26, 9.46, 9.58], "Ta96": [5.11, 2.06, 3.51], "Ta97": [3.45, 2.87, 8.94], "Ta98": [7.32, 11.47, 8.37], "Ta99": [3.45, 6.04, 8.92], "Ta100": [6.5, 5.53, 9.11], "Ta101": [6.09, 9.38, 5.7], "Ta102": [4.97, 6.63, 4.59], "Ta103": [2.15, 10.82, 9.91], "Ta104": [9.28, 3.69, 7.79], "Ge105": [3.84, 0.93, 6.44]}}, "gap_in_hse06_ev": 4.84, "gap_in_r2scan_ev": 3.73, "levels": [{"charges": "0/−1", "above_valence_edge_in_hse06_ev": 0.69, "below_conduction_edge_in_hse06_ev": 4.15, "above_valence_edge_in_r2scan_ev": 0.01, "notes_on_hse06": ["Here the spin changes on the atoms beside the Ge, and hardly on the Ge itself."]}, {"charges": "−1/−2", "above_valence_edge_in_hse06_ev": 5.02, "below_conduction_edge_in_hse06_ev": -0.18, "above_valence_edge_in_r2scan_ev": 4.12, "notes_on_hse06": ["Here it lies above the conduction edge, so charge −2 is at best metastable."]}, {"charges": "−2/−3", "above_valence_edge_in_hse06_ev": 2.37, "below_conduction_edge_in_hse06_ev": 2.47, "above_valence_edge_in_r2scan_ev": 1.7}, {"charges": "−1/−3", "above_valence_edge_in_hse06_ev": 3.7, "below_conduction_edge_in_hse06_ev": 1.15, "above_valence_edge_in_r2scan_ev": 2.91}], "vertical_levels": [{"from_charge": "0", "to_charge": "−1", "above_valence_edge_in_hse06_ev": 2.76, "below_conduction_edge_in_hse06_ev": 2.08}, {"from_charge": "−2", "to_charge": "−1", "above_valence_edge_in_hse06_ev": 2.58, "below_conduction_edge_in_hse06_ev": 2.26}, {"from_charge": "−2", "to_charge": "−3", "above_valence_edge_in_hse06_ev": 4.85, "below_conduction_edge_in_hse06_ev": -0.01, "notes_on_hse06": ["Here it lies within the conduction band."]}, {"from_charge": "−3", "to_charge": "−2", "above_valence_edge_in_hse06_ev": 0.94, "below_conduction_edge_in_hse06_ev": 3.9}], "u_by_charge_in_hse06_ev": {"−2": -2.65}, "states_in_hse06": [{"charge": "0", "unpaired_electrons": 1, "carriers": "on or beside the defect", "lowest_of_the_charges_tried_at_fermi_levels": "below 0.69 eV", "formation_energy_in_r2scan_ev": 6.85, "bonds_of_the_added_Ge": "O at 1.74, O at 1.79, O at 1.80, O at 1.89, O at 1.96 Å", "atoms_with_most_spin": [{"atom": "O4", "spin": 0.73, "from_the_added_atom_angstrom": 2.0, "bonds": "Ge at 1.96, Ta at 2.02 Å"}, {"atom": "O59", "spin": 0.28, "from_the_added_atom_angstrom": 3.4, "bonds": "Ta at 1.96, Ta at 1.97 Å"}], "other_minima": [{"uncorrected_energy_over_this_in_hse06_ev": -0.18, "unpaired_electrons": 1, "carriers": "some trapped elsewhere in the film"}], "unpaired_electrons_tried_in_either_method": [1], "starts": {"HSE06": 4, "r²SCAN": 10}, "largest_force_ev_per_angstrom": 0.028, "relaxed_positions_of_atoms_that_moved_over_0.15_angstrom": {"O2": [6.5, 9.67, 8.93], "O9": [5.24, 10.82, 4.43], "O13": [6.16, 8.46, 3.83], "O32": [4.68, 10.03, 6.8], "O50": [3.03, 1.11, 8.23], "O56": [2.95, 3.42, 7.14], "O59": [1.4, 2.55, 4.88], "O65": [4.24, 2.23, 5.4], "O72": [6.92, 1.24, 3.3], "Ta101": [6.03, 9.49, 5.55], "Ge105": [3.87, 1.0, 6.64]}}, {"charge": "−1", "unpaired_electrons": 0, "lowest_of_the_charges_tried_at_fermi_levels": "above 0.69 eV and below 3.70 eV", "formation_energy_in_r2scan_ev": 6.86, "correction_included_in_hse06_ev": 0.16, "bonds_of_the_added_Ge": "O at 1.72, O at 1.72, O at 1.78, O at 1.79 Å", "unpaired_electrons_tried_in_either_method": [0], "starts": {"HSE06": 2, "r²SCAN": 10}, "largest_force_ev_per_angstrom": 0.028, "relaxed_positions_of_atoms_that_moved_over_0.15_angstrom": {"O2": [6.51, 9.74, 8.96], "O4": [2.25, 11.0, 5.98], "O9": [5.19, 10.81, 4.51], "O11": [1.94, 2.2, 9.79], "O13": [6.14, 8.49, 3.84], "O20": [6.11, 3.61, 3.67], "O29": [2.68, 4.43, 9.62], "O32": [4.73, 10.02, 6.89], "O50": [3.01, 1.1, 8.04], "O53": [1.46, 9.86, 2.75], "O56": [2.89, 3.55, 7.16], "O61": [3.28, 9.41, 9.45], "O65": [4.07, 2.14, 5.47], "O70": [11.05, 10.16, 6.15], "O72": [6.87, 1.26, 3.34], "O75": [5.34, 1.91, 7.98], "Ta91": [9.22, 9.94, 6.16], "Ta97": [3.61, 2.89, 8.84], "Ta98": [7.18, 11.58, 8.38], "Ge105": [3.44, 0.73, 6.35]}}, {"charge": "−2", "unpaired_electrons": 1, "carriers": "on or beside the defect", "formation_energy_in_r2scan_ev": 10.98, "correction_included_in_hse06_ev": 0.46, "bonds_of_the_added_Ge": "O at 1.76, O at 1.78, O at 1.88 Å", "atoms_with_most_spin": [{"atom": "Ge105", "spin": 0.42}, {"atom": "O65", "spin": 0.15, "from_the_added_atom_angstrom": 2.4, "bonds": "Ta at 1.95, Ta at 1.99 Å"}, {"atom": "O4", "spin": 0.1, "from_the_added_atom_angstrom": 1.8, "bonds": "Ge at 1.76, Ta at 1.90 Å"}], "unpaired_electrons_tried_in_either_method": [1], "starts": {"HSE06": 1, "r²SCAN": 12}, "largest_force_ev_per_angstrom": 0.024, "relaxed_positions_of_atoms_that_moved_over_0.15_angstrom": {"O2": [6.5, 9.74, 8.97], "O4": [2.14, 10.91, 6.21], "O9": [5.09, 10.88, 4.63], "O27": [7.21, 10.72, 6.5], "O32": [4.66, 9.87, 6.97], "O36": [8.9, 9.91, 4.23], "O56": [2.89, 3.39, 7.15], "O59": [1.36, 2.58, 4.88], "O70": [11.0, 10.09, 6.11], "O75": [5.32, 1.91, 8.01], "Ta91": [9.18, 9.91, 6.16], "Ta98": [7.16, 11.58, 8.4], "Ta101": [5.97, 9.51, 5.63], "Ge105": [3.43, 0.69, 6.43]}}, {"charge": "−3", "unpaired_electrons": 0, "carriers": "on or beside the defect", "lowest_of_the_charges_tried_at_fermi_levels": "above 3.70 eV", "formation_energy_in_r2scan_ev": 12.68, "correction_included_in_hse06_ev": 0.79, "bonds_of_the_added_Ge": "O at 1.86, O at 1.88, O at 2.21 Å", "unpaired_electrons_tried_in_either_method": [0, 2], "starts": {"HSE06": 1, "r²SCAN": 21}, "largest_force_ev_per_angstrom": 0.021, "relaxed_positions_of_atoms_that_moved_over_0.15_angstrom": {"O2": [6.33, 9.8, 8.83], "O3": [7.09, 6.56, 7.68], "O4": [2.72, 9.4, 4.71], "O5": [-1.23, 7.61, 5.94], "O9": [5.3, 10.86, 4.26], "O10": [4.34, 4.94, 5.24], "O12": [7.27, 2.21, 0.42], "O13": [6.06, 8.46, 3.83], "O14": [2.36, 6.39, 7.76], "O15": [3.06, 6.84, 10.69], "O16": [1.29, -0.05, -0.11], "O17": [9.41, 5.94, 4.51], "O19": [10.73, 2.67, 11.62], "O20": [6.26, 3.69, 3.58], "O21": [3.24, 6.9, 3.89], "O22": [10.9, 1.31, 3.62], "O24": [1.27, 4.42, 0.49], "O25": [10.96, 8.15, 8.37], "O26": [6.92, 6.13, 4.76], "O27": [7.15, 10.77, 6.39], "O28": [9.53, 2.68, 9.39], "O29": [2.64, 4.35, 9.68], "O31": [5.3, 6.51, 2.36], "O32": [4.48, 10.02, 6.7], "O34": [8.2, 4.45, 6.04], "O35": [7.47, 8.47, 6.05], "O37": [0.11, 4.16, 8.48], "O39": [10.47, 2.83, 6.61], "O40": [9.83, 5.04, 11.15], "O41": [7.65, 4.29, 8.88], "O42": [4.8, 7.75, 5.84], "O45": [9.49, 5.82, 7.56], "O46": [0.73, 5.63, 6.03], "O47": [9.25, 8.06, 10.52], "O48": [0.23, 4.49, 2.7], "O49": [8.01, 2.19, 7.43], "O50": [3.02, 0.99, 8.26], "O52": [7.46, 6.32, 10.69], "O53": [1.1, 9.64, 2.39], "O54": [1.96, 4.42, 4.23], "O55": [3.38, 2.73, 3.38], "O56": [2.9, 3.52, 7.2], "O58": [4.84, 1.79, 1.59], "O59": [1.85, 1.75, 5.4], "O60": [5.12, 5.47, 10.89], "O63": [3.49, 4.66, 1.73], "O65": [4.77, 2.33, 5.35], "O66": [4.9, 4.69, 8.48], "O69": [8.18, 5.21, 2.13], "O70": [11.16, 10.27, 6.32], "O71": [0.74, 6.01, 9.88], "O72": [7.02, 1.31, 3.11], "O73": [8.93, 3.0, 3.69], "O74": [8.97, 10.04, 8.16], "O75": [5.28, 1.97, 7.98], "Ta76": [2.46, 8.49, 3.1], "Ta77": [4.33, 6.46, 12.23], "Ta78": [7.92, 4.52, 3.88], "Ta81": [0.39, 6.05, 7.86], "Ta82": [3.19, 3.29, 5.37], "Ta84": [0.97, 6.75, 0.08], "Ta85": [8.27, 6.63, 6.17], "Ta86": [1.96, 3.74, 2.31], "Ta87": [0.39, 0.64, 1.39], "Ta89": [11.53, 4.23, 10.57], "Ta90": [8.79, 1.56, -0.47], "Ta91": [9.1, 9.76, 6.17], "Ta92": [8.85, 6.54, 11.98], "Ta94": [0.12, 1.03, 5.36], "Ta95": [10.12, 9.38, 9.63], "Ta96": [5.23, 1.98, 3.46], "Ta97": [3.55, 2.72, 8.84], "Ta98": [7.07, 11.62, 8.25], "Ta99": [3.55, 5.92, 9.07], "Ta100": [6.51, 5.65, 9.22], "Ta101": [5.82, 9.55, 5.53], "Ta102": [4.96, 6.47, 4.44], "Ta103": [2.07, 10.89, 9.74], "Ta104": [9.17, 3.73, 7.67], "Ge105": [2.68, -1.82, 6.16]}}]}